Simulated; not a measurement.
{"formula": "FeRh6Pt", "space_group": "P-6m2", "property": "magnetic ground state among collinear orders", "method": {"name": "r²SCAN", "program": "dft", "known_error": "On metals of V to Ni other than oxides and halides in our tests, it told rightly whether a magnet has a net moment or is an antiferromagnet in 82 of 96, made strong magnets' net moments 14% too large on average, and gave moments to 13 of 22 that have no magnetic order. Its competing phases and elements may have used any of our builds. Put on one zero, their energies agreed within 0.13 meV per atom in nine of ten, but about one magnetic run in fifty ended in another state."}, "notes": ["The moments are spins alone, and a site's is that within a sphere whose radius is about 0.4 of its atom's shortest bond.", "A label such as Rh1 counts that element's sites, in the structure's order.", "The values with spin–orbit coupling rest on a further run, with no atom moved and the spins started along c. All the others leave it out.", "r²SCAN puts the magnetic metals Cr, Fe and Co too low in energy beside many of their compounds, so one that has been made can seem unstable, most of all where that element is among its competing phases.", "Plain r²SCAN's moments in the antiferromagnetic metals that we tested were about right where the measured ones are large, but 1 to 2 μB too high where those are about 2 μB or less. Plain r²SCAN also gives moments, small or large, to many metals that have no magnetic order."], "caution": "Some of these results are doubtful; see the notes after them.", "structure": {"cell": {"a": 5.401, "c": 4.387}, "sites": [["Fe", "1a", 0, 0, 0], ["Rh", "3j", 0.4999, 0.5001, 0], ["Rh", "3k", 0.8325, 0.1675, 0.5], ["Pt", "1d", "1/3", "2/3", 0.5]], "relaxed_in": "r²SCAN", "starting_structure": "a calculated one from the Alexandria database"}, "values": {"magnetic_order": "antiferromagnetic", "kind_of_order_is_decided_in_this_method": false, "net_moment_μB_per_formula_unit": 0.0, "site_moments_μB": {"Fe": [3.49, -3.49], "Rh1": [0.33, -0.33, 0.07, -0.07], "Rh2": [0.25, -0.25]}, "with_spin_orbit": {"sizes_of_spin_moments_μB": {"Fe": 3.49, "Rh": {"from": 0.07, "to": 0.33}}}, "without_it_on_the_same_k_points": {"sizes_of_spin_moments_μB": {"Fe": 3.49, "Rh": {"from": 0.07, "to": 0.34}}}, "list_of_orders": [{"order": "parallel spins", "energy_meV_per_magnetic_atom": 0}, {"order": "the ground state's order (spins opposed in none of the Fe–Fe pairs at 4.38 Å and 2/3 at 5.41 Å)", "energy_meV_per_magnetic_atom": 6.4}, {"order": "spins opposed in half of the Fe–Fe pairs at 4.38 Å and 2/3 at 5.41 Å", "energy_meV_per_magnetic_atom": 17.2}, {"order": "spins opposed in all of the Fe–Fe pairs at 4.38 Å and 2/3 at 5.41 Å", "energy_meV_per_magnetic_atom": 40}]}, "ground_state": {"method": "r²SCAN", "program": "dft", "energy_above_hull_meV_per_atom": 61}, "notes_on_the_results": {"notes": ["By their coarse meshes of k-points, the list's energies can be several meV off.", "The magnetic order is undecided, since the lowest states are too close to rank with confidence. One of them has a net moment of 5.8 μB per formula unit, and the values are for another. Spins are parallel out to 4.39 Å, and opposed in 2/3 of the Fe–Fe pairs at 5.40 Å and in 2/3 at 6.96 Å. The spins form alternating (100) layers, 4.7 Å apart.", "This is the lowest state found from seven collinear starts. The list's distances and energies, per Fe, are from rougher runs with fewer k-points, on the structure relaxed from parallel spins. With the two compared states relaxed and with the full k-points, this state lies 4.0 meV per Fe below parallel spins. The list leaves out further states, from +95 up."]}}